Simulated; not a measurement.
{"formula": "InGaSe3", "space_group": "Cmc2_1", "property": "band gap under pressure", "method": {"name": "r²SCAN+rVV10, from cells of slightly less and more volume with the shape and atoms relaxed, at 0 K", "program": "dft", "known_error": "In our tests of r²SCAN on nine mostly stiff crystals without moments, the gap's dE/d ln V was on average 1.0 eV from the measured one and its dE/dP 7 meV per GPa, though a soft crystal's error per GPa can be many times that."}, "notes": ["Its molecules, chains or layers are only weakly bound to one another, so the modulus, and any slope per GPa, is rough.", "The remaining notes are on the crystal's structure and ground state.", "The gap in r²SCAN+rVV10 is typically 20 to 30% too narrow, by our tests."], "caution": "Some of these results are doubtful; see the notes after them.", "structure": {"cell": {"a": 3.929, "b": 20.22, "c": 6.448}, "sites": [["In", "4a", 0, 0.1655, 0], ["Ga", "4a", 0, 0.383, 0.0586], ["Se", "4a", 0, 0.0632, 0.7089], ["Se", "4a", 0, 0.2778, 0.2459], ["Se", "4a", 0, 0.3994, 0.6951]], "relaxed_in": "r²SCAN+rVV10", "starting_structure": "a calculated one from the Alexandria database"}, "values": {"gap_slope_with_pressure_meV_per_GPa": -28.5, "gap_slope_with_log_volume_eV": 0.88, "least_direct_gap_slope_with_log_volume_eV": null, "hydrostatic_bulk_modulus_GPa": 30.7}, "ground_state": {"method": "r²SCAN+rVV10", "program": "dft", "energy_above_hull_meV_per_atom": 0, "band_gap_eV": 1.39, "magnetic_order": "none"}, "notes_on_the_results": {"notes": ["With 2% less and more volume (steps of 0.02 in ln V), and the shape and atoms relaxed, the pressure changes by +0.69 and −0.54 GPa, which is a bulk modulus of 30.7 GPa. Each 1% of volume changes a by 0.13%, b by 0.69% and c by 0.18%.", "The r²SCAN+rVV10 gap changes by −16 meV when squeezed and by +19 meV when stretched, so dE/d ln V is 0.88 eV and dE/dP is −28.5 meV per GPa.", "The least direct gap changes by +18 meV when squeezed and by −33 meV when stretched. Those make no single slope. The squeezed side alone gives a dE/d ln V of −0.88 eV and the stretched side −1.66, and neither counts as a result.", "A slope of under 1 eV in the volume is within the method's error, so even its sign is unsure."]}, "run_times": {"this_property": ["r²SCAN+rVV10 relaxation in a fixed cell, 8 runs (10 atoms, 144 k-points): from 19 s (4 steps) to 28 s (6 steps) on 16 vCPUs (AMD EPYC), summing to 3.2 min.", "r²SCAN+rVV10 single point with band energies (10 atoms, 36 k-points, bands at 66 k-points): 9 s on 16 vCPUs (AMD EPYC).", "r²SCAN+rVV10 single point with band energies, 2 runs (10 atoms, 36 k-points, bands at 35 k-points): 15 to 16 s each on 4 vCPUs (AMD EPYC).", "Together these used 56 vCPU-minutes."]}}